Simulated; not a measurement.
{"series": "Core levels after adsorption of compounds of B on bare Mo(110)", "what_changes": "the ligands", "about": "These values are gathered from the members' own records, and the series may have further members that aren't given here. A pair of members is compared in the methods that have both. The methods disagree on it if two put it in opposite orders, each by more than any stated margin, and it's otherwise too close to tell if one is within that margin. Signs are counted likewise. A percentage is null where the mean size is within the margin. Agreement between methods doesn't show that they're right.", "quantities": [{"quantity": "B 1s binding energy from the Fermi level, in eV", "methods_and_checks": ["Plane-wave PAW DFT in VASP 6.6.1, as the difference of total energies with and without a core hole, corrected on a surface for the hole's periodic images. Each functional takes the same structure, which r²SCAN+rVV10 in our DFT code relaxed, mostly from a learned potential's proposal. Each element's binding energies are tied to one measured line, so the functionals' agreement on their size shows little, and it's their changes between members that test them. The runs have a frozen core, and on our test molecules r²SCAN's 2p shifts of Al, Si, P and S were on average 6 to 7% larger than all-electron PySCF's, by up to 0.6 eV, and some metals' were off by as large a share or more. A small shift whose initial- and final-state parts nearly cancel can be off by a larger one. A member with unlike atoms of an element gives the sort that its note names. Unless the quantity names an element, that atom can be of another element from one member to the next, as the one that binds comes first. Outside metals each face has its own zero, its vacuum level, so a change of binding energy between faces includes that of their potentials, and spectra wouldn't show it as it stands. Members can differ in their site and coverage, and their own records have the known errors."], "members": [{"member": "BH3", "note": "1s of B in BH3, bonded to 3 H, and to 3 Mo of the surface; its sort is unchecked against measurements", "r²SCAN": 188.33, "RPBE": 188.73, "PBEsol": 188.63}, {"member": "BF3", "note": "1s of B in BF3, bonded to 3 F, and to 3 Mo of the surface; its sort is unchecked against measurements", "r²SCAN": 192.68, "RPBE": 192.9, "PBEsol": 192.81}, {"member": "BCl3", "note": "1s of B in BCl3, bonded to 3 Cl, and to 3 Mo of the surface; its sort is unchecked against measurements", "r²SCAN": 191.7, "RPBE": 191.97, "PBEsol": 191.92}], "agreement": {"margin": 0.1, "all methods": {"on_each_member's_sign": {"agree": 3, "disagree": 0}, "on_each_pair's_order": {"agree": 3, "disagree": 0}}, "RPBE against r²SCAN": {"on_each_member's_sign": {"agree": 3, "disagree": 0}, "on_each_pair's_order": {"agree": 3, "disagree": 0}, "mean_difference": 0.297, "mean_absolute_difference_as_percent_of_the_mean_size": 0.2, "mean_absolute_difference_in_changes_between_members_as_percent_of_their_mean_size": 4.1}, "PBEsol against r²SCAN": {"on_each_member's_sign": {"agree": 3, "disagree": 0}, "on_each_pair's_order": {"agree": 3, "disagree": 0}, "mean_difference": 0.217, "mean_absolute_difference_as_percent_of_the_mean_size": 0.1, "mean_absolute_difference_in_changes_between_members_as_percent_of_their_mean_size": 3.9}}}, {"quantity": "shift of the named atom's line from the free molecule's, in eV", "methods_and_checks": ["Plane-wave PAW DFT in VASP 6.6.1, as the difference of total energies with and without a core hole, corrected on a surface for the hole's periodic images. Each functional takes the same structure, which r²SCAN+rVV10 in our DFT code relaxed, mostly from a learned potential's proposal. Each element's binding energies are tied to one measured line, so the functionals' agreement on their size shows little, and it's their changes between members that test them. The runs have a frozen core, and on our test molecules r²SCAN's 2p shifts of Al, Si, P and S were on average 6 to 7% larger than all-electron PySCF's, by up to 0.6 eV, and some metals' were off by as large a share or more. A small shift whose initial- and final-state parts nearly cancel can be off by a larger one. A member with unlike atoms of an element gives the sort that its note names. Unless the quantity names an element, that atom can be of another element from one member to the next, as the one that binds comes first. Outside metals each face has its own zero, its vacuum level, so a change of binding energy between faces includes that of their potentials, and spectra wouldn't show it as it stands. Members can differ in their site and coverage, and their own records have the known errors."], "members": [{"member": "BH3", "note": "1s of B in BH3, bonded to 3 H, and to 3 Mo of the surface; counted from free BH3's B bonded to 3 H; its sort is unchecked against measurements", "r²SCAN": -4.87, "RPBE": -5.05, "PBEsol": -4.82}, {"member": "BF3", "note": "1s of B in BF3, bonded to 3 F, and to 3 Mo of the surface; counted from free BF3's B bonded to 3 F; its sort is unchecked against measurements", "r²SCAN": -5.6, "RPBE": -5.43, "PBEsol": -5.2}, {"member": "BCl3", "note": "1s of B in BCl3, bonded to 3 Cl, and to 3 Mo of the surface; counted from free BCl3's B bonded to 3 Cl; its sort is unchecked against measurements", "r²SCAN": -3.65, "RPBE": -3.56, "PBEsol": -3.32}], "agreement": {"margin": 0.1, "all methods": {"on_each_member's_sign": {"agree": 3, "disagree": 0}, "on_each_pair's_order": {"agree": 3, "disagree": 0}}, "RPBE against r²SCAN": {"on_each_member's_sign": {"agree": 3, "disagree": 0}, "on_each_pair's_order": {"agree": 3, "disagree": 0}, "mean_difference": 0.0267, "mean_absolute_difference_as_percent_of_the_mean_size": 3.1, "mean_absolute_difference_in_changes_between_members_as_percent_of_their_mean_size": 17.9}, "PBEsol against r²SCAN": {"on_each_member's_sign": {"agree": 3, "disagree": 0}, "on_each_pair's_order": {"agree": 3, "disagree": 0}, "mean_difference": 0.26, "mean_absolute_difference_as_percent_of_the_mean_size": 5.5, "mean_absolute_difference_in_changes_between_members_as_percent_of_their_mean_size": 17.9}}}, {"quantity": "shift from the substrate's own line, of a surface atom that the species has changed, in eV", "methods_and_checks": ["Plane-wave PAW DFT in VASP 6.6.1, as the difference of total energies with and without a core hole, corrected on a surface for the hole's periodic images. Each functional takes the same structure, which r²SCAN+rVV10 in our DFT code relaxed, mostly from a learned potential's proposal. Each element's binding energies are tied to one measured line, so the functionals' agreement on their size shows little, and it's their changes between members that test them. The runs have a frozen core, and on our test molecules r²SCAN's 2p shifts of Al, Si, P and S were on average 6 to 7% larger than all-electron PySCF's, by up to 0.6 eV, and some metals' were off by as large a share or more. A small shift whose initial- and final-state parts nearly cancel can be off by a larger one. A member with unlike atoms of an element gives the sort that its note names. Unless the quantity names an element, that atom can be of another element from one member to the next, as the one that binds comes first. Outside metals each face has its own zero, its vacuum level, so a change of binding energy between faces includes that of their potentials, and spectra wouldn't show it as it stands. Members can differ in their site and coverage, and their own records have the known errors."], "members": [{"member": "BH3", "note": "3d5/2 of surface Mo bonded to H and 10 Mo, and to B of the species; its sort is unchecked against measurements", "r²SCAN": -0.15, "RPBE": -0.16, "PBEsol": -0.16}, {"member": "BF3", "note": "3d5/2 of surface Mo bonded to 10 Mo, and to F and B of the species; its sort is unchecked against measurements", "r²SCAN": -0.02, "RPBE": -0.04, "PBEsol": -0.04}, {"member": "BCl3", "note": "3d5/2 of surface Mo bonded to 10 Mo, and to Cl and B of the species; its sort is unchecked against measurements", "r²SCAN": -0.03, "RPBE": -0.05, "PBEsol": -0.04}], "agreement": {"margin": 0.1, "all methods": {"on_each_member's_sign": {"agree": 1, "disagree": 0, "too_close_to_tell": 2}, "on_each_pair's_order": {"agree": 2, "disagree": 0, "too_close_to_tell": 1}}, "RPBE against r²SCAN": {"on_each_member's_sign": {"agree": 1, "disagree": 0, "too_close_to_tell": 2}, "on_each_pair's_order": {"agree": 2, "disagree": 0, "too_close_to_tell": 1}, "mean_difference": -0.0167, "mean_absolute_difference_as_percent_of_the_mean_size": null, "mean_absolute_difference_in_changes_between_members_as_percent_of_their_mean_size": null}, "PBEsol against r²SCAN": {"on_each_member's_sign": {"agree": 1, "disagree": 0, "too_close_to_tell": 2}, "on_each_pair's_order": {"agree": 2, "disagree": 0, "too_close_to_tell": 1}, "mean_difference": -0.0133, "mean_absolute_difference_as_percent_of_the_mean_size": null, "mean_absolute_difference_in_changes_between_members_as_percent_of_their_mean_size": null}}}]}